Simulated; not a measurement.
{"formula": "BaLa2Cr2O7", "space_group": "I4/mmm", "property": "magnetic ground state among collinear orders", "method": {"name": "r²SCAN+U (U = 1 eV on Cr)", "program": "dft", "known_error": "On oxides and halides with a U in our tests, it told rightly whether a magnet has a net moment or is an antiferromagnet in 158 of 184, missed measured ordered moments by 0.3 μB on average, and gave an order to 10 of 11 that really have none."}, "notes": ["The moments are spins alone, and a site's is that within a sphere whose radius is about 0.4 of its atom's shortest bond.", "In our tests on oxides, the gap in r²SCAN with a U missed measured ones by 0.5 eV on average, and was about as often too wide as too narrow."], "caution": "Some of these results are doubtful; see the notes after them.", "values": {"magnetic_order": "antiferromagnetic", "kind_of_order_is_decided_in_this_method": true, "net_moment_μB_per_formula_unit": 0.0, "site_moments_μB": {"Cr": [2.36, -2.36]}, "list_of_orders": [{"order": "the ground state's order (spins opposed in all of the Cr–Cr pairs at 3.94 Å, all at 3.99 Å and half at 6.78 Å)", "energy_meV_per_magnetic_atom": -82}, {"order": "spins opposed in half of the Cr–Cr pairs at 3.94 Å, all at 3.99 Å and half at 6.78 Å", "energy_meV_per_magnetic_atom": -57}, {"order": "spins opposed in all of the Cr–Cr pairs at 3.94 Å, none at 3.99 Å and half at 6.78 Å", "energy_meV_per_magnetic_atom": -57}, {"order": "spins opposed in none of the Cr–Cr pairs at 3.94 Å, all at 3.99 Å and none at 6.78 Å", "energy_meV_per_magnetic_atom": -30}, {"order": "parallel spins", "energy_meV_per_magnetic_atom": 0}]}, "structure": {"cell": {"a": 3.938, "c": 20.298}, "sites": [["Ba", "2a", 0, 0, 0], ["La", "4e", 0, 0, 0.1809], ["Cr", "4e", 0, 0, 0.4019], ["O", "2b", 0, 0, 0.5], ["O", "4e", 0, 0, 0.298], ["O", "8g", 0, 0.5, 0.1053]], "relaxed_in": "r²SCAN+U (U = 1 eV on Cr)", "starting_structure": "a guess, made by putting other elements into another crystal's structure, and relaxing or resizing it with learned potentials"}, "ground_state": {"method": "r²SCAN+U", "program": "dft", "energy_above_hull_meV_per_atom": 0}, "notes_on_the_results": {"notes": ["By their coarse meshes of k-points, the list's energies can be several meV off.", "Spins are opposed in all of the Cr–Cr pairs at 3.94 Å and in all at 3.98 Å. The pairs that O bridges at over 140° are Cr–O–Cr at 3.94 Å (171°) and 3.98 Å (180°), all opposed.", "This is the lowest state found from nine collinear starts. The list's distances and energies, per Cr, are from rougher runs with fewer k-points, on the structure relaxed from parallel spins. With the two compared states relaxed and with the full k-points, this state lies 84 meV per Cr below parallel spins. The list leaves out further states, from −30 up."]}}